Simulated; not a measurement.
{"subject": "a clean grain boundary", "material": "W (bcc)", "boundary": "Σ3 (11-1)/(-1-15)[1-10] asymmetric tilt boundary", "method": "Plane-wave PAW DFT in our DFT code, at 0 K, without vibrations or spin–orbit coupling. The cell is a periodic bicrystal of 88 atoms, with two equivalent boundaries about 14 Å apart. r²SCAN relaxed its atoms (to 0.01 eV/Å, from a shaken start in place of the program's test for saddles) and its third vector, with the other two held at r²SCAN's bulk lattice. The boundary's energy is the bicrystal's excess over the perfect crystal, on the same k-points in the plane. The work of separation is the energy to part one boundary into two faces in the same repeat, so it has no plastic work and no larger reconstruction. The faces are as the cut leaves them, and may keep part of the boundary. r²SCAN relaxed the faces on a coarser mesh, and their energy is on the bicrystal's. The values in PBEsol and RPBE are single points on r²SCAN's structures, scaled evenly to each method's own bulk volume. The bicrystal's mesh has 64 k-points, a Gaussian smearing of 0.15 eV is extrapolated to none, and the smooth cutoff's middle is 450 eV in r²SCAN, 450 eV in PBEsol and 450 eV in RPBE. The search for lower electronic states was on for these energies.", "search": "Potentials only proposed the structures. 1,536 trials, many with annealing, varied the grains' slide and the boundary's number of atoms, in repeats of up to 2 coincidence cells. Most ran on the learned potential NEP89, and the learned potential PET-MAD ranked the best. The first two searches, which were independent, ended on the same energy. No other form came close on the potential, and r²SCAN relaxed this one. The cut is the weakest that the potential found among 75 flat and wavy ones, with the two weakest compared in r²SCAN.", "lab_check": "This sort missed its lab check, of clean boundaries in metals. The median of three of our higher-energy boundaries stood for a polycrystal. The energies were measured hot, and ours are at 0 K. Works of separation are unchecked.", "our_tests": "These are of samples from all our crystals. Of 62 boundaries searched again, about three times as long and from other seeds, 4 fell by 3 to 5% in energy and no other by over 1%. In 30, grains 1.7 times as thick changed the energy by 1.3% on average (at most 6.5%), and the excess volume by 0.03 Å (10% of its mean). Relaxing 13 again, with no symmetry and the program's own tolerances and test for saddles, left 12 within 0.5%, while one grain of the other transformed. On six, VASP's r²SCAN was within 3% of our DFT code's in the work of separation, and in the energy within 4%, or 0.003 J/m² for a twin of 0.02.", "geometry": {"disorientation_deg": 60.0, "lower_grain's_directions": {"x": "[1-10]", "y": "[-1-1-2]"}, "r²SCAN_lattice_constants_A": [3.169, 3.169, 3.169], "in_series": ["the misorientation of the (111) twin, on other planes through [1-10], at 70.5° (the plane's inclination to (111))"]}, "boundary_energy_J_m2": {"r²SCAN": 1.416, "PBEsol": 1.319, "RPBE": 1.235}, "work_of_separation_J_m2": {"r²SCAN": 6.51, "PBEsol": 6.7, "RPBE": 5.71}, "agreement": "The methods agree on the sign of the boundary's energy, and span 13% of r²SCAN's value. The methods agree on the sign of the work of separation, and span 15% of r²SCAN's value.", "r²SCAN_plain_faces": {"about": "r²SCAN relaxed the perfect crystal's slab, 14 Å thick or more and in its smallest repeat, at the flat cut on this plane that the potential found weakest. Where the grains' planes differ, it's the mean of their two slabs. The work to those faces is the work of that cleaving less the boundary's energy.", "work_of_cleaving_the_perfect_crystal_J_m2": 7.95, "work_of_separation_to_those_faces_J_m2": 6.53}, "r²SCAN_form": {"about": "A bond joins atoms within 3.83 Å. An atom is disturbed if its nearest shells, of twelve or more atoms, lie, as a root mean square, over a tenth of the shortest bond from their places in either grain. A hole's radius is the distance from its middle to the nearest nucleus. Counts are for one boundary.", "excess_volume_A3_per_A2": 0.14, "repeat_in_coincidence_cells": 1, "repeat's_area_A2": 52.2, "the_boundary's_plane_is": "no mirror or glide plane", "disturbed_atoms_per_nm2": 24.9, "net_bonds_missing_per_nm2": 7.7, "bonds_cut_in_separation_per_nm2": 59.4, "shortest_distances_A": {"bicrystal": {"W–W": 2.55}, "bulk": {"W–W": 2.74}}, "roomiest_hole's_radius_A": {"bicrystal": 2.14, "bulk": 1.77}}, "r²SCAN_sites": {"about": "The 12 most disturbed of the boundary's unlike sites, and then the bulk's.", "columns": ["element", "height_over_the_boundary_A", "in_each_repeat", "bonds", "shortest_bond_A", "mean_bond_A", "voronoi_volume_A3", "bader_charge_e"], "rows": [["W", -0.73, 1, 12, 2.55, 2.85, 15.8, -0.12], ["W", 0.2, 1, 14, 2.55, 2.94, 15.8, 0.01], ["W", 0.35, 1, 14, 2.73, 2.95, 16.5, 0.05], ["W", -0.6, 1, 14, 2.73, 2.95, 16.5, 0.0], ["W", -1.58, 1, 12, 2.56, 2.86, 16.0, -0.14], ["W", 1.11, 1, 14, 2.62, 2.95, 15.9, -0.01], ["W", -1.56, 1, 14, 2.73, 2.94, 16.2, 0.03], ["W", 1.25, 1, 14, 2.75, 3.01, 18.0, 0.1], ["W", 1.99, 1, 13, 2.66, 2.9, 15.9, -0.05], ["W", -0.66, 1, 13, 2.71, 2.98, 17.5, 0.02], ["W", 0.75, 1, 13, 2.69, 2.96, 17.3, 0.03], ["W", -2.45, 1, 14, 2.75, 2.96, 16.9, 0.08], ["W", "bulk", null, 14, 2.74, 2.93, 15.9, 0.0]]}, "r²SCAN_structure": {"about": "The relaxed bicrystal, in Cartesian Å. One boundary lies at z = 13.55, and the other at about -1.", "cell": [[4.482, 0.0, 0.0], [-2.241, 11.644, 0.0], [-2.241, 5.174, 27.108]], "atoms": ["W 2.24 1.32 0.09", "W 2.24 9.09 0.10", "W 0.00 5.11 0.13", "W 2.24 6.47 0.99", "W 0.00 2.58 1.03", "W 0.00 10.35 1.03", "W -2.24 11.65 1.93", "W 2.24 3.89 1.93", "W 0.00 7.76 1.97", "W 2.24 1.30 2.84", "W 2.24 9.06 2.85", "W 0.00 5.17 2.86", "W 0.00 2.59 3.76", "W 0.00 10.36 3.76", "W 2.24 6.46 3.77", "W -2.24 11.65 4.67", "W 2.24 3.88 4.67", "W 0.00 7.77 4.68", "W 2.24 9.06 5.59", "W 2.24 1.29 5.59", "W 0.00 5.17 5.60", "W 2.24 6.47 6.50", "W 0.00 10.35 6.51", "W 0.00 2.58 6.51", "W 2.24 3.88 7.42", "W 0.00 7.76 7.43", "W -2.24 11.64 7.43", "W 0.00 5.18 8.33", "W 0.00 12.93 8.34", "W 2.24 9.05 8.34", "W 2.24 6.47 9.24", "W 0.00 2.59 9.25", "W 0.00 10.34 9.26", "W 2.24 3.88 10.13", "W 0.00 7.76 10.17", "W -2.24 11.64 10.18", "W 0.00 12.94 11.07", "W -2.24 9.06 11.08", "W 0.00 5.17 11.11", "W 2.24 6.54 11.97", "W 0.00 2.56 12.00", "W 0.00 10.33 12.01", "W 2.24 4.12 12.83", "W 0.00 7.75 12.90", "W -2.24 11.56 12.96", "W 0.00 13.39 13.76", "W -2.24 8.93 13.90", "W 0.00 4.06 14.31", "W 0.00 10.93 14.67", "W 2.24 6.29 14.80", "W -2.24 13.15 15.22", "W 0.00 8.41 15.54", "W 2.24 3.67 15.79", "W -2.24 10.56 16.14", "W 0.00 5.83 16.33", "W 0.00 12.71 16.75", "W -2.24 7.97 16.99", "W -2.24 14.88 17.32", "W 0.00 10.12 17.66", "W 2.24 5.39 17.91", "W -2.24 12.28 18.25", "W 0.00 7.54 18.52", "W 0.00 14.45 18.85", "W -2.24 9.70 19.16", "W 0.00 4.97 19.41", "W 0.00 11.85 19.80", "W -2.24 7.12 20.04", "W -2.24 14.02 20.36", "W 0.00 9.28 20.68", "W 2.24 4.54 20.96", "W -2.24 11.43 21.30", "W 0.00 6.70 21.55", "W 0.00 13.58 21.89", "W -2.24 8.85 22.22", "W -2.24 15.75 22.46", "W 0.00 10.99 22.88", "W -2.24 6.26 23.07", "W -2.24 13.15 23.42", "W 0.00 8.40 23.67", "W 0.00 15.32 23.99", "W -2.24 10.52 24.40", "W 0.00 5.89 24.54", "W 0.00 12.76 24.90", "W -2.24 7.88 25.31", "W -2.24 15.07 25.45", "W 2.24 5.26 26.25", "W 0.00 9.07 26.31", "W -2.24 12.70 26.38"]}, "run_times": ["search for the boundary's low forms, on the learned potential NEP89 (in LAMMPS) and the learned potential PET-MAD, 2 runs: 322 to 399 s each on 16 vCPUs (Intel Xeon).", "r²SCAN relaxation of the bulk, in our DFT code (1 atoms): 18 s on 16 vCPUs (AMD EPYC).", "r²SCAN relaxation of one form of the boundary, with single points of it and of the perfect crystal, in our DFT code (88 atoms): 1,295 s on 16 vCPUs (Intel Xeon).", "r²SCAN single points of the bicrystal and the perfect crystal, in our DFT code (88 atoms): 2,684 s on 16 vCPUs (AMD EPYC).", "search for the weakest cut, on the learned potential PET-MAD (88 atoms): 39 s on 16 vCPUs (AMD EPYC).", "r²SCAN relaxation and single point of the cleaved cell, in our DFT code, 2 runs (88 atoms): 1,122 to 1,952 s each on 32 vCPUs (AMD EPYC 9755, Intel Xeon).", "PBEsol relaxation of the bulk, in our DFT code (1 atoms): 13 s on 16 vCPUs (AMD EPYC).", "PBEsol single points of the bicrystal and the perfect crystal, in our DFT code (88 atoms): 1,992 s on 16 vCPUs (Intel Xeon).", "PBEsol single point of the cleaved cell, in our DFT code (88 atoms): 1,980 s on 32 vCPUs (Intel Xeon).", "RPBE relaxation of the bulk, in our DFT code (1 atoms): 14 s on 16 vCPUs (AMD EPYC).", "RPBE single points of the bicrystal and the perfect crystal, in our DFT code (88 atoms): 3,672 s on 16 vCPUs (Intel Xeon).", "RPBE single point of the cleaved cell, in our DFT code (88 atoms): 855 s on 32 vCPUs (AMD EPYC 9755).", "search for the perfect crystal's weakest flat cut, on the learned potential PET-MAD (16 atoms): 21 s on 8 vCPUs (AMD EPYC).", "r²SCAN relaxation and single point of the cleaved cell, in our DFT code (16 atoms): 133 s on 8 vCPUs (Intel Xeon).", "r²SCAN relaxation and single point of the cleaved cell, in our DFT code (46 atoms): 678 s on 16 vCPUs (Intel Xeon)."]}